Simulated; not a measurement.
{"formula": "PdSO4", "space_group": "C2/c", "property": "Seebeck coefficient against doping and temperature", "of": {"carriers": "electrons"}, "method": {"name": "Boltzmann equation at a constant relaxation time, on HSE06's bands with spin–orbit coupling, as our own script fitted them to its levels and r²SCAN's", "program": "The DFT code and BoltzTraP2 26.3.1"}, "notes": ["BoltzTraP2 interpolated the bands from 136 k-points that symmetry leaves distinct, and misses further points near the edges by about 1 meV.", "Each mass is that of one parabolic band with as many electrons and the same conductivity or Seebeck coefficient.", "The values without an axis are for grains of all orientations side by side. In so low a symmetry the axes are the conductivity's principal ones, which are found anew at each doping and temperature.", "While one sign of carrier conducts, the coefficient depends on how the relaxation time changes with energy, and not on its length. The second set of values has scattering in proportion to the density of states, which in doped crystals missed measurements by more, nearly always falling short, and sometimes had the wrong sign.", "The highest power factor is sought among the dopings of 10¹⁷ to 10²¹ per cm³ that give the coefficient the carriers' own sign, and leave the Fermi level within 0.5 eV of the gap.", "Doping only moves the Fermi level in the static crystal's bands, which is crude at 10²¹ per cm³. Phonon drag and polarons are left out, and whether the crystal can be so doped or so heated isn't calculated.", "The remaining notes are on the crystal's structure and ground state.", "In our tests on compounds of Rh, Ir, Pd, Pt or Au with oxygen or a halogen, the gap in r²SCAN was typically 30 to 50% narrower than HSE06's, which may itself be too wide."], "caution": "Some of these results are doubtful; see the notes after them.", "structure": {"cell": {"a": 7.471, "b": 6.02, "c": 7.691, "beta": 99.67}, "sites": [["Pd", "4c", 0.25, 0.25, 0], ["S", "4e", 0, 0.0779, 0.25], ["O", "8f", 0.0135, 0.2173, 0.0932], ["O", "8f", 0.1682, 0.0577, 0.7856]], "relaxed_in": "r²SCAN", "starting_structure": "a calculated one from the Materials Project"}, "values": {"net_doping_per_cm3": [1e+18, 1e+19, 1e+20, 1e+21], "seebeck_coefficient_microvolt_per_K": {"300 K": [-647, -449, -255, -92], "600 K": [-728, -530, -333, -144], "900 K": [-770, -572, -374, -180]}, "seebeck_coefficient_with_scattering_by_density_of_states_microvolt_per_K": {"300 K": [-595, -398, -207, -54], "600 K": [-676, -478, -281, -95], "900 K": [-721, -522, -324, -130]}, "seebeck_coefficient_by_axis_microvolt_per_K": {"best conducting": {"300 K": [-650, -452, -258, -95], "600 K": [-730, -532, -334, -144], "900 K": [-775, -577, -379, -186]}, "second": {"300 K": [-648, -450, -256, -93], "600 K": [-730, -532, -335, -146], "900 K": [-769, -570, -372, -176]}, "third": {"300 K": [-641, -443, -249, -84], "600 K": [-722, -524, -326, -139], "900 K": [-764, -565, -367, -173]}}, "conductivity_over_relaxation_time_1e18_per_ohm_m_s": {"300 K": [0.0084, 0.084, 0.84, 7.8], "600 K": [0.0073, 0.073, 0.72, 6.5], "900 K": [0.0057, 0.057, 0.56, 5.0]}, "conductivity_over_relaxation_time_by_axis_1e18_per_ohm_m_s": {"best conducting": {"300 K": [0.01, 0.1, 1.0, 9.9], "600 K": [0.009, 0.09, 0.89, 8.1], "900 K": [0.0071, 0.071, 0.7, 6.3]}, "second": {"300 K": [0.0083, 0.083, 0.83, 7.8], "600 K": [0.0073, 0.073, 0.72, 6.5], "900 K": [0.0057, 0.057, 0.57, 5.1]}, "third": {"300 K": [0.0068, 0.068, 0.67, 5.9], "600 K": [0.0056, 0.056, 0.55, 4.8], "900 K": [0.0043, 0.042, 0.42, 3.7]}}, "fermi_level_above_the_conduction_band_bottom_eV": {"300 K": [-0.13, -0.07, 0.0, 0.1], "600 K": [-0.32, -0.2, -0.08, 0.07], "900 K": [-0.53, -0.35, -0.17, 0.02]}, "conductivity_mass_in_electron_masses": {"300 K": [3.4, 3.4, 3.4, 3.6], "600 K": [3.9, 3.9, 3.9, 4.4], "900 K": [4.9, 5.0, 5.0, 5.6]}, "seebeck_mass_in_electron_masses": {"300 K": [3.3, 3.3, 3.3, 3.2], "600 K": [3.1, 3.1, 3.1, 2.9], "900 K": [2.8, 2.8, 2.8, 2.7]}, "highest_power_factor_over_relaxation_time_1e10_W_per_m_K2_s": {"300 K": 7.3, "600 K": 14, "900 K": 16}, "doping_at_that_power_factor_per_cm3": {"300 K": 5e+20, "600 K": 7e+20, "900 K": 9e+20}, "seebeck_coefficient_at_that_power_factor_microvolt_per_K": {"300 K": -139, "600 K": -174, "900 K": -186}, "gap_of_these_bands_eV": 3.15}, "ground_state": {"method": "r²SCAN", "program": "dft", "energy_above_hull_meV_per_atom": 9, "magnetic_order": "none"}, "notes_on_the_results": {"notes": ["The bands are r²SCAN's, corrected by a fit to HSE06's own levels at 43 k-points. Near the edges the fit misses a point that is left out of it by about 2 meV, on average.", "The bands have a gap of 3.15 eV, against a gap of 1.45 eV in r²SCAN with spin–orbit coupling.", "Within 0.3 eV of their bottom, the conduction bands have minima at the zone-boundary point k = (1, 0, 0) (one valley). Here k is in the reciprocal axes of the conventional cell. Valleys with a barrier of under 15 meV between them count as one.", "The remaining notes are on the crystal's structure and ground state.", "The crystal lies 9 meV per atom above another structure of this formula, one from OQMD in space group P4_2/m."], "on_the_method": {"known_error": "In our only tests with gaps over 1 eV in r²SCAN, on three oxides and TiCoSb, whose gaps reach 2.2 eV, it fell short of all 14 measured coefficients, typically by a third."}}, "run_times": {"this_property": ["r²SCAN+SOC single point with band energies, 3 runs (12 atoms, 63 k-points): from 8 s (bands at 12 k-points) to 21 s (bands at 91 k-points) on 16 vCPUs (AMD EPYC), summing to 46 s.", "Gaussian-process model of a hybrid's correction to the bands, 3 runs: 2 s each on 4 vCPUs (AMD EPYC), summing to 6 s.", "HSE06+SOC single point with band energies, 2 runs (12 atoms, 30 k-points, light settings): 87 s (bands at 13 k-points) and 95 s (bands at 18 k-points) on 16 vCPUs (AMD EPYC).", "BoltzTraP2, band interpolation and Boltzmann transport (12 atoms, 8 bands, 136 irreducible k-points): 6 s on 4 vCPUs (AMD EPYC).", "BoltzTraP2, band interpolation and search for valleys (12 atoms, 8 bands, 136 irreducible k-points): 3 s on 4 vCPUs (AMD EPYC).", "Together these used 62 vCPU-minutes."]}}